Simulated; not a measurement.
{"material": "Rh(111) on TiN(110) (rock salt structure)", "family": "metal films on conducting carbides and nitrides", "design": {"metal": "Rh(111)", "substrate": "TiN(110)"}, "interface": "Rh(111) on TiN(110) (rock salt structure)", "metal_structure": "fcc", "model": "A clean film on a clean face, at 0 K. It is strained to a common cell with at least six of its atoms to a layer, and never to a smaller one or a multiple of that, even where the two lattices match, so it usually meets the face at many different sites. The work of adhesion is the work to part them, or twice the metal's surface energy if that is less. The contact angle follows from it by the Young–Dupré equation.", "method": "r²SCAN+rVV10 with PAW at 450 eV, in the DFT code. The learned potential PET-MAD searched for the face's reconstruction and the film's placing, and DFT relaxed the lowest that it found, with the ceramic's lower half held and the film's outer layers rigid. There is no dipole correction. Each material's crystal and surface energy, and an insulator's band edges, were calculated once beforehand, and aren't among this design's timed runs.", "check_against_measurements": {"summary": "The work of adhesion was compared with published wetting, mostly read at second hand (Samsonov 1980, Xiao 1996, Nicholas 1998, Frage 2002, and others). Nearly all is of liquid drops, whose works were divided by 0.78, the median ratio of the liquids' measured tensions to the calculated surface energies. Only six pairs on these crystals were scored, too few for a verdict. Changes between Ag, Cu, Co and Ni on TiN were 0.89 J/m² off, against 1.68 for predicting none. The one change of substrate was 2.7 J/m² off, against a single doubtful angle for Co on ZrN, so the least change is supported only for a change of metal. On TiN and TiC, Ag, Cu, Co and Sn came out 0.5 to 1.2 J/m² too high. Pairs that reacted in the laboratory or were disputed were left out, though some are allowed here, such as Co on TiC. The angle was not scored, and the height is unchecked. Those six are all on the rock salt structure. Two that were found later, Cu on Mo₂C and Ag on Ti₂SnC, were missed by 0.1 and 0.2 J/m². The second was calculated to wet fully, so its value is just twice silver's surface energy. The other structures are unchecked, as are films of Sb, Bi and compounds.", "properties": {"work of adhesion": {"bar": "missed, with an error in a change of 1.30 J/m² where at most 0.45 was allowed, on 4 independent changes where 8 were needed", "least_change_taken_as_resolved": "1.5 J/m²"}}}, "work_of_adhesion_J_per_m2": 4.17, "work_to_part_J_per_m2": 4.17, "work_to_part_before_sides_relax_J_per_m2": 4.71, "work_to_part_by_PET_MAD_J_per_m2": 3.78, "contact_angle_degrees": 56, "metal_surface_energy_J_per_m2": 2.67, "ceramic_surface_energy_mean_of_both_faces_J_per_m2": 3.23, "first_layer_above_highest_ceramic_atom_angstrom": 2.03, "first_layer_to_nearest_ceramic_atom": {"Rh–Ti": {"least_angstrom": 2.47, "mean_angstrom": 2.58}, "Rh–N": {"least_angstrom": 2.06, "mean_angstrom": 2.59}}, "area_angstrom2": 63.1, "film_principal_strains": [0.0556, -0.0378], "angle_as_laid_between_film_shortest_in_plane_bond_and_face_shortest_repeat_degrees": 8.9, "k_mesh": [5, 2, 1], "structure_relaxed_by_PET_MAD": {"cell_angstrom": [[2.988, 4.225, 0.0], [-8.963, 8.45, 0.0], [0.0, 0.0, 27.056]], "elements": ["Ti", "Ti", "Ti", "Ti", "Ti", "N", "N", "N", "N", "N", "Ti", "Ti", "Ti", "Ti", "Ti", "N", "N", "N", "N", "N", "Ti", "Ti", "Ti", "Ti", "Ti", "N", "N", "N", "N", "N", "Ti", "Ti", "Ti", "Ti", "Ti", "N", "N", "N", "N", "N", "Ti", "Ti", "Ti", "Ti", "Ti", "N", "N", "N", "N", "N", "Ti", "Ti", "Ti", "Ti", "Ti", "N", "N", "N", "N", "N", "Rh", "Rh", "Rh", "Rh", "Rh", "Rh", "Rh", "Rh", "Rh", "Rh", "Rh", "Rh", "Rh", "Rh", "Rh", "Rh", "Rh", "Rh", "Rh", "Rh", "Rh", "Rh", "Rh", "Rh", "Rh", "Rh", "Rh", "Rh", "Rh", "Rh", "Rh", "Rh", "Rh", "Rh", "Rh", "Rh", "Rh", "Rh", "Rh", "Rh"], "positions_angstrom": [[-4.482, 10.562, 5.639], [-1.494, 6.337, 5.639], [-4.482, 6.337, 5.639], [-7.469, 10.562, 5.639], [-1.494, 2.112, 5.639], [-4.482, 8.451, 5.5], [-1.494, 4.226, 5.5], [-4.482, 4.226, 5.5], [-7.469, 8.451, 5.5], [1.494, 4.226, 5.5], [-5.976, 8.45, 6.86], [-2.988, 4.225, 6.86], [-2.988, 8.45, 6.86], [2.987, 4.225, 6.86], [-0.001, 4.225, 6.86], [-5.975, 10.563, 6.949], [-2.988, 6.338, 6.949], [-5.975, 6.338, 6.949], [-0.0, 2.112, 6.949], [-0.0, 6.338, 6.949], [-4.482, 10.563, 8.447], [-1.494, 6.338, 8.447], [-4.482, 6.338, 8.447], [1.494, 2.113, 8.447], [-1.494, 2.113, 8.447], [-4.482, 8.45, 8.447], [-1.494, 4.225, 8.447], [-4.482, 4.225, 8.447], [-7.469, 8.45, 8.447], [1.494, 4.225, 8.447], [-5.978, 8.464, 9.945], [-2.991, 4.219, 9.938], [-2.991, 8.458, 9.938], [-0.002, 0.003, 9.951], [-0.001, 4.216, 9.949], [-5.978, 10.57, 9.967], [-2.989, 6.337, 9.933], [-5.975, 6.345, 9.942], [0.006, 2.11, 9.967], [-0.001, 6.332, 9.941], [-4.463, 10.575, 11.497], [-1.507, 6.33, 11.454], [-4.476, 6.336, 11.458], [1.499, 2.122, 11.545], [-1.518, 2.106, 11.482], [-4.465, 8.463, 11.458], [-1.512, 4.211, 11.463], [-4.485, 4.222, 11.449], [-7.457, 8.466, 11.484], [1.481, 4.217, 11.49], [-5.933, 8.439, 12.929], [-3.01, 4.219, 12.955], [-2.97, 8.427, 12.954], [-5.969, 12.689, 12.94], [-0.04, 4.228, 12.958], [-5.929, 10.604, 12.874], [-2.989, 6.334, 12.81], [-5.936, 6.361, 12.823], [-0.041, 2.096, 12.86], [-0.04, 6.318, 12.817], [2.777, 10.367, 14.862], [1.303, 8.24, 15.084], [-1.5, 8.51, 15.082], [-0.011, 10.618, 14.864], [-2.787, 10.862, 14.871], [-5.48, 11.104, 14.882], [-1.308, 13.001, 15.074], [-4.038, 13.294, 15.077], [2.495, 5.901, 14.848], [4.085, 7.939, 15.141], [3.807, 9.359, 17.222], [2.456, 7.126, 17.249], [-0.28, 7.557, 17.248], [1.151, 9.728, 17.199], [-1.535, 10.089, 17.187], [-4.225, 10.461, 17.186], [-0.009, 12.157, 17.244], [-2.725, 12.538, 17.258], [-5.529, 12.974, 17.159], [-3.887, 14.99, 17.22], [2.122, 4.024, 19.369], [3.616, 6.137, 19.369], [0.928, 6.559, 19.369], [2.421, 8.672, 19.369], [-0.268, 9.094, 19.369], [-2.956, 9.517, 19.369], [1.226, 11.207, 19.369], [-1.463, 11.629, 19.369], [-4.152, 12.052, 19.369], [-2.658, 14.164, 19.369], [2.521, 10.221, 21.556], [1.027, 8.108, 21.556], [-1.662, 8.531, 21.556], [-0.168, 10.643, 21.556], [-2.857, 11.066, 21.556], [-5.546, 11.488, 21.556], [-1.363, 13.178, 21.556], [-4.052, 13.601, 21.556], [2.222, 5.573, 21.556], [3.716, 7.686, 21.556]]}, "structure_relaxed_by_DFT": {"cell_angstrom": [[2.988, 4.225, 0.0], [-8.963, 8.45, 0.0], [0.0, 0.0, 27.056]], "elements": ["Ti", "Ti", "Ti", "Ti", "Ti", "N", "N", "N", "N", "N", "Ti", "Ti", "Ti", "Ti", "Ti", "N", "N", "N", "N", "N", "Ti", "Ti", "Ti", "Ti", "Ti", "N", "N", "N", "N", "N", "Ti", "Ti", "Ti", "Ti", "Ti", "N", "N", "N", "N", "N", "Ti", "Ti", "Ti", "Ti", "Ti", "N", "N", "N", "N", "N", "Ti", "Ti", "Ti", "Ti", "Ti", "N", "N", "N", "N", "N", "Rh", "Rh", "Rh", "Rh", "Rh", "Rh", "Rh", "Rh", "Rh", "Rh", "Rh", "Rh", "Rh", "Rh", "Rh", "Rh", "Rh", "Rh", "Rh", "Rh", "Rh", "Rh", "Rh", "Rh", "Rh", "Rh", "Rh", "Rh", "Rh", "Rh", "Rh", "Rh", "Rh", "Rh", "Rh", "Rh", "Rh", "Rh", "Rh", "Rh"], "positions_angstrom": [[-4.482, 10.562, 5.639], [-1.494, 6.337, 5.639], [-4.482, 6.337, 5.639], [-7.469, 10.562, 5.639], [-1.494, 2.112, 5.639], [-4.482, 8.451, 5.5], [-1.494, 4.226, 5.5], [-4.482, 4.226, 5.5], [-7.469, 8.451, 5.5], [1.494, 4.226, 5.5], [-5.976, 8.45, 6.86], [-2.988, 4.225, 6.86], [-2.988, 8.45, 6.86], [2.987, 4.225, 6.86], [-0.001, 4.225, 6.86], [-5.975, 10.563, 6.949], [-2.988, 6.338, 6.949], [-5.975, 6.338, 6.949], [-0.0, 2.112, 6.949], [-0.0, 6.338, 6.949], [-4.482, 10.563, 8.447], [-1.494, 6.338, 8.447], [-4.482, 6.338, 8.447], [1.494, 2.113, 8.447], [-1.494, 2.113, 8.447], [-4.482, 8.45, 8.447], [-1.494, 4.225, 8.447], [-4.482, 4.225, 8.447], [-7.469, 8.45, 8.447], [1.494, 4.225, 8.447], [-5.974, 8.461, 9.96], [-2.989, 4.221, 9.956], [-2.987, 8.455, 9.956], [-0.0, -0.001, 9.959], [-0.002, 4.213, 9.959], [-5.976, 10.567, 9.952], [-2.99, 6.338, 9.932], [-5.975, 6.344, 9.939], [-0.0, 2.107, 9.952], [-0.004, 6.331, 9.938], [-4.469, 10.569, 11.494], [-1.511, 6.33, 11.46], [-4.475, 6.339, 11.464], [1.494, 2.115, 11.519], [-1.518, 2.103, 11.486], [-4.466, 8.464, 11.454], [-1.512, 4.21, 11.452], [-4.483, 4.225, 11.443], [-7.456, 8.461, 11.467], [1.484, 4.215, 11.469], [-5.944, 8.449, 12.913], [-3.004, 4.22, 12.922], [-2.97, 8.443, 12.924], [-5.97, 12.681, 12.899], [-0.029, 4.214, 12.912], [-5.942, 10.597, 12.86], [-2.988, 6.337, 12.816], [-5.94, 6.362, 12.824], [-0.04, 2.09, 12.847], [-0.04, 6.315, 12.819], [2.738, 10.323, 14.862], [1.274, 8.197, 15.046], [-1.498, 8.502, 15.034], [-0.024, 10.608, 14.879], [-2.773, 10.888, 14.875], [-5.453, 11.178, 14.879], [-1.28, 13.037, 15.025], [-4.044, 13.412, 15.01], [2.423, 5.803, 14.842], [4.014, 7.831, 15.059], [3.89, 9.28, 17.158], [2.46, 7.108, 17.215], [-0.25, 7.523, 17.2], [1.19, 9.687, 17.162], [-1.503, 10.06, 17.155], [-4.19, 10.44, 17.154], [0.015, 12.139, 17.196], [-2.7, 12.535, 17.191], [-5.409, 12.944, 17.146], [-3.869, 15.028, 17.192], [2.142, 4.013, 19.318], [3.636, 6.125, 19.318], [0.947, 6.548, 19.318], [2.44, 8.66, 19.318], [-0.248, 9.083, 19.318], [-2.937, 9.505, 19.318], [1.245, 11.195, 19.318], [-1.443, 11.618, 19.318], [-4.132, 12.04, 19.318], [-2.638, 14.153, 19.318], [2.54, 10.21, 21.505], [1.046, 8.097, 21.505], [-1.643, 8.52, 21.505], [-0.149, 10.632, 21.505], [-2.838, 11.055, 21.505], [-5.526, 11.477, 21.505], [-1.344, 13.167, 21.505], [-4.033, 13.59, 21.505], [2.241, 5.562, 21.505], [3.735, 7.674, 21.505]]}, "run_times": ["search of a film's placings with PET-MAD (100 atoms): 69 s on 16 vCPUs (AMD EPYC).", "r²SCAN+rVV10 relaxation of a slab, 5 runs (40 to 100 atoms): 40 to 218 s each on 16 vCPUs (AMD EPYC, Intel Xeon)."]}